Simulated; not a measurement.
{"formula": "NiTe2", "space_group": "Pa-3", "property": "magnetic ground state among collinear orders", "method": {"name": "r²SCAN", "program": "dft", "known_error": "On metals of V to Ni other than oxides and halides in our tests, it told rightly whether a magnet has a net moment or is an antiferromagnet in 82 of 96, made strong magnets' net moments 14% too large on average, and gave moments to 13 of 22 that have no magnetic order. Its competing phases and elements may have used any of our builds. Put on one zero, their energies agreed within 0.13 meV per atom in nine of ten, but about one magnetic run in fifty ended in another state."}, "notes": ["The moments are spins alone, and a site's is that within a sphere whose radius is about 0.4 of its atom's shortest bond.", "The values with spin–orbit coupling rest on a further run, with no atom moved and the spins started along c. All the others leave it out.", "A real form can lie above another if it is made at high pressure or temperature. DFT can also misrank two forms, as r²SCAN puts rutile above anatase, and hcp Co above bcc.", "Plain r²SCAN's moments in the antiferromagnetic metals that we tested were about right where the measured ones are large, but 1 to 2 μB too high where those are about 2 μB or less. Plain r²SCAN also gives moments, small or large, to many metals that have no magnetic order."], "caution": "Some of these results are doubtful; see the notes after them.", "values": {"magnetic_order": "antiferromagnetic", "kind_of_order_is_decided_in_this_method": true, "net_moment_μB_per_formula_unit": 0.0, "site_moments_μB": {"Ni": [0.84, -0.84]}, "with_spin_orbit": {"sizes_of_spin_moments_μB": {"Ni": 0.82}}, "without_it_on_the_same_k_points": {"sizes_of_spin_moments_μB": {"Ni": 0.82}}, "list_of_orders": [{"order": "the ground state's order (spins opposed in 2/3 of the Ni–Ni pairs at 4.57 Å and none at 6.47 Å)", "energy_meV_per_magnetic_atom": -77}, {"order": "spins opposed in 2/3 of the Ni–Ni pairs at 4.57 Å and 1/3 at 6.47 Å", "energy_meV_per_magnetic_atom": -39}, {"order": "spins opposed in half of the Ni–Ni pairs at 4.57 Å and all at 6.47 Å", "energy_meV_per_magnetic_atom": -27}, {"order": "spins opposed in 1/3 of the Ni–Ni pairs at 4.57 Å and 1/3 at 6.47 Å", "energy_meV_per_magnetic_atom": -21}, {"order": "parallel spins (0.4 μB on Ni)", "energy_meV_per_magnetic_atom": 0}]}, "structure": {"cell": {"a": 6.47}, "sites": [["Ni", "4a", 0, 0, 0], ["Te", "8c", 0.3726, 0.3726, 0.3726]], "relaxed_in": "r²SCAN", "starting_structure": "a calculated one from the Materials Project"}, "ground_state": {"method": "r²SCAN", "program": "dft", "energy_above_hull_meV_per_atom": 63}, "notes_on_the_results": {"notes": ["By their coarse meshes of k-points, the list's energies can be several meV off.", "The crystal lies 63 meV per atom above another structure of this formula, a measured one (COD 1539163) in space group P-3m1.", "Spins are opposed in 2/3 of the Ni–Ni pairs at 4.57 Å and in none at 6.47 Å. The spins form alternating (100) layers, 3.2 Å apart. Only some starts reach its moments, and DFT often gives such a metal moments that the real one lacks, so this one's may not be real.", "This is the lowest state found from 15 collinear starts. The list's distances and energies, per Ni, are from rougher runs with fewer k-points, on one structure close to the final one. With the two compared states relaxed and with the full k-points, this state lies 31 meV per Ni below the state without moments.", "In its magnetic order, a distortion strains the crystal by up to 0.5%, which is averaged out in the structure that is given."]}}